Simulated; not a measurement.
{"formula": "KCuZrSe3", "space_group": "Cmcm", "property": "electric field gradients and quadrupole couplings", "method": {"name": "r²SCAN", "program": "dft", "known_error": "In our tests on 74 crystals, 83 quadrupole couplings of various elements lay typically 10% from the measured ones, and within 25% four times in five, though small ones can be far off."}, "notes": ["The gradients are for atoms at rest. Vzz is the tensor's principal value of largest size. A coupling is the size of eQVzz/h, for the isotope's tabulated quadrupole moment Q (Stone, IAEA, INDC(NDS)-0833, 2021). A site's number counts its element's sites in the structure's order.", "The remaining notes are on the crystal's structure and ground state.", "r²SCAN puts Cu's and Ag's filled d levels too high, so such a compound's gap is typically 0.6 to 1.1 eV too narrow, and can close."], "values": {"sites": {"K": {"Vzz_1e21_V_per_m2": -0.78, "asymmetry": 0.61, "isotope": "39K", "quadrupole_coupling_size_MHz": 1.14, "highest_NQR_line_MHz": 0.607}, "Cu": {"Vzz_1e21_V_per_m2": 0.98, "asymmetry": 0.1, "Vzz_axis": "along c", "isotope": "63Cu", "quadrupole_coupling_size_MHz": 5.24, "highest_NQR_line_MHz": 2.62}, "Zr": {"Vzz_1e21_V_per_m2": 2.53, "asymmetry": 0.46, "isotope": "91Zr", "quadrupole_coupling_size_MHz": 10.8, "highest_NQR_line_MHz": 3.11}, "Se1": {"Vzz_1e21_V_per_m2": 2.88, "asymmetry": 0.38}, "Se2": {"Vzz_1e21_V_per_m2": 6.65, "asymmetry": 0.4}}}, "structure": {"cell": {"a": 3.898, "b": 14.682, "c": 10.206}, "sites": [["K", "4c", 0, 0.2519, 0.25], ["Cu", "4c", 0, 0.5328, 0.25], ["Zr", "4a", 0, 0, 0], ["Se", "4c", 0, 0.9328, 0.25], ["Se", "8f", 0, 0.3765, 0.5541]], "relaxed_in": "r²SCAN", "starting_structure": "a calculated one from the Materials Project"}, "ground_state": {"method": "r²SCAN", "program": "dft", "energy_above_hull_meV_per_atom": 0, "magnetic_order": "none"}, "notes_on_the_results": {"notes": ["By Löwdin's projections, Cu's d orbitals hold 9.76 electrons, and dxy + dx²−y² − (dxz + dyz)/2 − dz² is +0.04, with z along the axis of Vzz. These counts move charge from anions to cations, so they compare only between sites with like neighbours, and to about 0.03 electron. A positive imbalance makes Vzz more positive, but uneven p orbitals, which aren't counted, often outweigh it."]}, "run_times": {"this_property": ["r²SCAN single point with electric field gradients (12 atoms, 144 k-points): 21 s on 4 vCPUs (AMD EPYC).", "r²SCAN single point (12 atoms, 144 k-points): 37 s on 4 vCPUs (AMD EPYC).", "Together these used 3.9 vCPU-minutes."]}}